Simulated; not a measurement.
{"formula": "BaAgTeSe3", "space_group": "P2_1/m", "property": "electric field gradients and quadrupole couplings", "method": {"name": "r²SCAN+rVV10", "program": "dft", "known_error": "In our tests on 74 crystals, 83 quadrupole couplings of various elements lay typically 10% from the measured ones, and within 25% four times in five, though small ones can be far off."}, "notes": ["The gradients are for atoms at rest. Vzz is the tensor's principal value of largest size. A coupling is the size of eQVzz/h, for the isotope's tabulated quadrupole moment Q (Stone, IAEA, INDC(NDS)-0833, 2021). A site's number counts its element's sites in the structure's order.", "Spin–orbit coupling is left out, which can move the gradients at and beside Te. In our tests it moved some heavy elements' by next to nothing, and Bi's in Bi₂Se₃ by over half."], "caution": "Some of these results are doubtful; see the notes after them.", "structure": {"cell": {"a": 7.848, "b": 4.653, "c": 9.692, "beta": 108.94}, "sites": [["Ag", "2e", 0.0996, 0.25, 0.0908], ["Ba", "2e", 0.2574, 0.25, 0.7905], ["Te", "2e", 0.7255, 0.25, 0.6135], ["Se", "2e", 0.0933, 0.25, 0.3824], ["Se", "2e", 0.5549, 0.25, 0.3434], ["Se", "2e", 0.732, 0.25, 0.961]], "relaxed_in": "r²SCAN+rVV10", "starting_structure": "a calculated one from the Alexandria database"}, "values": {"sites": {"Ag": {"Vzz_1e21_V_per_m2": 4.52, "asymmetry": 0.47}, "Ba": {"Vzz_1e21_V_per_m2": 7.18, "asymmetry": 0.41, "Vzz_axis": "towards a neighbouring Se", "isotope": "137Ba", "quadrupole_coupling_size_MHz": 41.0, "highest_NQR_line_MHz": 21.1}, "Te": {"Vzz_1e21_V_per_m2": -48.3, "asymmetry": 0.42}, "Se1": {"Vzz_1e21_V_per_m2": 36.0, "asymmetry": 0.33}, "Se2": {"Vzz_1e21_V_per_m2": 40.8, "asymmetry": 0.05}, "Se3": {"Vzz_1e21_V_per_m2": -12.0, "asymmetry": 0.53}}}, "ground_state": {"method": "r²SCAN+rVV10", "program": "dft", "energy_above_hull_meV_per_atom": 111, "magnetic_order": "none"}, "notes_on_the_results": {"notes": ["At Ag, Te, Se1, Se2 and Se3, a coarser mesh of k-points may change the gradient by up to a quarter, or by 0.04 × 10²¹ V/m² where it is small.", "The remaining notes are on the crystal's structure and ground state.", "The crystal's strongest bonds, judged by their lengths, formed layers before its relaxation, and now form a three-dimensional network."]}, "run_times": {"this_property": ["r²SCAN+rVV10 single point with electric field gradients, 2 runs (12 atoms): 25 s (270 k-points) and 37 s (588 k-points) on 16 vCPUs (Intel Xeon)."]}}